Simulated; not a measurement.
{"formula": "Ta2Rh2GaSb", "space_group": "I-42d", "property": "infrared spectrum", "method": {"name": "r²SCAN, from the harmonic vibrations at Γ and the Born charges", "program": "dft", "known_error": "In our tests of r²SCAN on 200 measured infrared and Raman lines of 41 crystals, half of the frequencies were within 1.6% and nine in ten within 7%, soft ones worst, but no intensity was compared with a measurement."}, "notes": ["By symmetry, the optical modes are 2A1 + 4B1, seen in Raman spectra alone; 4B2 + 10E, seen in both Raman and infrared spectra; and 3A2, seen in neither.", "Only a few kinds of bond are examined in naming a mode's motion, so it may also stretch others.", "The lines are at their harmonic, transverse frequencies. Stability away from Γ wasn't calculated. Intensities are areas, averaged over directions and for a mole of the formula as it's written. A relative one has the largest as 100, and is null where symmetry forbids the line. Brackets give the direction of the field that is absorbed. Only the main shares of the kinetic energy are given.", "The values leave out spin–orbit coupling.", "The remaining notes are on the crystal's structure and ground state.", "In an intermetallic compound, boride, carbide or silicide of a transition metal, the gap in r²SCAN can be too wide as well as too narrow."], "values": {"infrared_active_lines": 14, "strongest_line_cm-1": 227, "its_intensity_km_per_mol": 800, "total_intensity_km_per_mol": 2435, "highest_polar_longitudinal_frequency_cm-1": 268, "lines": [{"frequency_cm-1": 110, "symmetry": "E (⊥ c)", "relative_intensity": 0, "raman_active": true, "kinetic_energy": "Ta 54%, Sb 34%"}, {"frequency_cm-1": 113, "symmetry": "B1", "relative_intensity": null, "raman_active": true, "kinetic_energy": "Ta 59%, Sb 31%"}, {"frequency_cm-1": 120, "symmetry": "E (⊥ c)", "relative_intensity": 0, "raman_active": true, "kinetic_energy": "Ta 74%"}, {"frequency_cm-1": 128, "symmetry": "E (⊥ c)", "relative_intensity": 0, "raman_active": true, "kinetic_energy": "Ta 39%, Sb 33%"}, {"frequency_cm-1": 137, "symmetry": "E (⊥ c)", "relative_intensity": 1, "raman_active": true, "kinetic_energy": "Rh 48%, Ta 28%, Ga 22%"}, {"frequency_cm-1": 146, "symmetry": "B2 (∥ c)", "relative_intensity": 0, "raman_active": true, "kinetic_energy": "Sb 55%, Rh 25%"}, {"frequency_cm-1": 146, "symmetry": "A2", "relative_intensity": null, "raman_active": false, "kinetic_energy": "Ta 99%"}, {"frequency_cm-1": 147, "symmetry": "A1", "relative_intensity": null, "raman_active": true, "kinetic_energy": "Ta 98%"}, {"frequency_cm-1": 148, "symmetry": "E (⊥ c)", "relative_intensity": 0, "raman_active": true, "kinetic_energy": "Ta 48%, Rh 39%"}, {"frequency_cm-1": 153, "symmetry": "B1", "relative_intensity": null, "raman_active": true, "kinetic_energy": "Ga 39%, Sb 26%, Rh 25%"}, {"frequency_cm-1": 169, "symmetry": "E (⊥ c)", "relative_intensity": 18, "raman_active": true, "kinetic_energy": "Ga 43%, Ta 41%"}, {"frequency_cm-1": 173, "symmetry": "B2 (∥ c)", "relative_intensity": 16, "raman_active": true, "kinetic_energy": "Ga 40%, Ta 39%"}, {"frequency_cm-1": 195, "symmetry": "A2", "relative_intensity": null, "raman_active": false, "kinetic_energy": "Rh 99%"}, {"frequency_cm-1": 197, "symmetry": "A1", "relative_intensity": null, "raman_active": true, "kinetic_energy": "Rh 98%"}, {"frequency_cm-1": 206, "symmetry": "E (⊥ c)", "relative_intensity": 0, "raman_active": true, "kinetic_energy": "Ga 42%, Ta 32%, Sb 16%"}, {"frequency_cm-1": 210, "symmetry": "B1", "relative_intensity": null, "raman_active": true, "kinetic_energy": "Ga 44%, Ta 31%, Sb 25%"}, {"frequency_cm-1": 214, "symmetry": "E (⊥ c)", "relative_intensity": 47, "raman_active": true, "kinetic_energy": "Rh 38%, Ga 33%, Ta 19%"}, {"frequency_cm-1": 217, "symmetry": "B2 (∥ c)", "relative_intensity": 52, "raman_active": true, "kinetic_energy": "Rh 59%, Ga 38%"}, {"frequency_cm-1": 227, "symmetry": "E (⊥ c)", "relative_intensity": 100, "raman_active": true, "kinetic_energy": "Rh 57%, Sb 28%", "motion": "stretches Rh–Sb"}, {"frequency_cm-1": 234, "symmetry": "B1", "relative_intensity": null, "raman_active": true, "kinetic_energy": "Rh 70%, Sb 18%", "motion": "stretches Rh–Sb"}, {"frequency_cm-1": 236, "symmetry": "A2", "relative_intensity": null, "raman_active": false, "kinetic_energy": "Rh 99%", "motion": "stretches Rh–Sb"}, {"frequency_cm-1": 241, "symmetry": "E (⊥ c)", "relative_intensity": 37, "raman_active": true, "kinetic_energy": "Rh 52%, Sb 36%", "motion": "stretches Rh–Sb"}, {"frequency_cm-1": 244, "symmetry": "B2 (∥ c)", "relative_intensity": 33, "raman_active": true, "kinetic_energy": "Rh 74%, Sb 23%", "motion": "stretches Rh–Sb"}]}, "structure": {"cell": {"a": 6.063, "c": 12.086}, "sites": [["Ta", "8c", 0, 0, 0.244], ["Rh", "8d", 0.2476, 0.25, 0.125], ["Ga", "4a", 0, 0, 0], ["Sb", "4b", 0, 0, 0.5]], "relaxed_in": "r²SCAN", "starting_structure": "a calculated one from the Open Quantum Materials Database"}, "ground_state": {"method": "r²SCAN", "program": "dft", "energy_above_hull_meV_per_atom": 21, "magnetic_order": "none"}, "notes_on_the_results": {"notes": ["The Born charges, as means over directions and each element's atoms, are 4.10 for Ta, −5.55 for Rh, 1.23 for Ga and 1.66 for Sb."]}, "run_times": {"this_property": ["r²SCAN DFPT Γ-point phonons, permittivity and Born charges with their ground state (12 atoms, 5×5×5 k-mesh, further k-points of its own for the field's response): 2.1 min on 16 vCPUs (Intel Xeon)."]}}